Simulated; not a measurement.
{"formula": "Ru2AlP", "space_group": "P4/mmm", "property": "band gap", "method": {"name": "HSE06, without phonons or spin–orbit coupling", "program": "dft", "known_error": "In our tests HSE06 closed several narrow gaps, of up to 0.3 eV, and an optical one of 0.75 eV. A zero can also be false where the real crystal has a lower symmetry."}, "caution": "The crystal's structure or ground state is in some doubt; see the notes after the results.", "structure": {"cell": {"a": 2.924, "c": 5.952}, "sites": [["Ru", "2g", 0, 0, 0.2654], ["Al", "1c", 0.5, 0.5, 0], ["P", "1d", 0.5, 0.5, 0.5]], "relaxed_in": "r²SCAN", "starting_structure": "a calculated one from the Alexandria database"}, "values": {"band_gap_eV": 0.0}, "ground_state": {"method": "r²SCAN", "program": "dft", "energy_above_hull_meV_per_atom": 87, "band_gap_eV": 0.0, "magnetic_order": "none"}, "notes_on_the_results": {"notes": ["The remaining notes are on the crystal's structure and ground state.", "Another structure of this formula, one built by analogy with a form of MgRu₂P, in space group Cmcm, lies 71 meV per atom below the crystal."]}, "run_times": {"this_property": ["HSE06 single point with band energies (4 atoms, 405 k-points, bands at 9 k-points): 10 s on 16 vCPUs (Intel Xeon)."]}}